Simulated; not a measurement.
{"material": "amorphous Sn₄₈Ge₂₀In₁₆Zn₁₆ oxide", "nominal_atomic_percent": {"Ge": 7.25, "In": 5.8, "O": 63.77, "Sn": 17.39, "Zn": 5.8}, "how_its_cells_were_made": "The learned potential PET-MAD-S 1.6 cooled 6 melts of about 101 atoms (starting temperature 3200 to 3800 K) at 71 to 84 K/ps, with its pressure corrected to DFT's, to 45% of their starting temperature, and then to 300 K in a few ps. VASP, in r²SCAN+rVV10 without spin, then relaxed each glass's atoms and volume at 0 K. Springs kept the hot anions from pairing. So fast a quench leaves more disorder than a real glass has, and the composition may really crystallise or unmix.", "cell": "Number 6 of 6. One cell's values scatter about the glass's.", "atoms_in_the_cell": {"Ge": 7, "In": 6, "O": 65, "Sn": 18, "Zn": 6}, "structure": {"method": "A learned potential's quench, last relaxed in r²SCAN+rVV10 by our DFT code.", "cubic_cell_side_angstrom": 10.858, "positions_angstrom": {"Ge": [[2.36, 3.01, 1.9], [0.52, 3.76, 7.43], [2.16, 5.57, 0.84], [0.34, 8.72, 6.53], [7.2, 0.0, 7.05], [0.39, 0.8, 5.94], [8.78, 8.8, 2.4]], "In": [[0.75, 9.92, 0.81], [9.55, 5.64, 5.92], [9.77, 1.1, 2.46], [10.0, 4.79, 2.86], [8.38, 2.57, 5.32], [8.01, 6.15, 10.77]], "O": [[8.3, 0.98, 8.01], [1.76, 4.08, 6.19], [9.57, 7.17, 9.59], [5.08, 7.92, 0.26], [2.8, 10.75, 8.16], [1.14, 2.41, 0.73], [6.01, 5.41, 10.67], [4.87, 4.17, 5.33], [1.15, 3.46, 9.12], [0.76, 0.18, 9.73], [7.92, 5.98, 7.35], [9.81, 3.94, 4.7], [5.71, 4.63, 2.53], [7.06, 3.32, 6.88], [8.25, 10.43, 2.92], [5.55, 0.37, 7.47], [10.49, 8.36, 2.16], [4.82, 5.19, 7.89], [4.23, 8.13, 8.57], [2.74, 6.19, 10.03], [0.63, 0.02, 2.6], [5.79, 0.01, 10.29], [6.51, 2.83, 9.69], [0.21, 5.55, 7.69], [7.53, 5.31, 4.79], [0.65, 9.05, 4.89], [7.57, 0.54, 5.46], [9.74, 7.73, 6.6], [8.35, 5.72, 1.92], [5.09, 7.37, 3.1], [2.63, 6.75, 4.65], [6.79, 7.48, 9.35], [1.15, 8.36, 10.3], [4.69, 1.17, 4.58], [5.7, 7.04, 5.77], [8.31, 9.55, 9.33], [9.6, 3.54, 7.2], [8.97, 4.51, 9.93], [3.07, 9.85, 0.37], [8.04, 7.78, 3.67], [3.67, 1.78, 10.14], [2.34, 7.09, 1.78], [2.85, 9.11, 3.3], [7.8, 8.25, 1.02], [5.71, 9.5, 4.74], [7.44, 9.13, 6.94], [2.96, 1.29, 2.06], [0.69, 1.86, 7.33], [5.3, 10.21, 2.09], [10.66, 10.33, 7.04], [10.82, 6.27, 4.17], [0.47, 5.46, 0.1], [1.27, 4.62, 2.35], [7.03, 2.2, 3.65], [9.59, 10.69, 0.63], [10.09, 1.29, 4.75], [3.59, 2.16, 7.5], [3.28, 4.19, 0.86], [3.36, 9.34, 6.1], [1.37, 8.05, 7.79], [9.57, 3.05, 1.73], [3.07, 3.37, 3.53], [2.02, 0.75, 5.31], [9.55, 2.13, 9.76], [5.36, 2.2, 1.67]], "Sn": [[4.2, 8.05, 4.91], [6.25, 5.19, 6.41], [0.63, 6.67, 9.27], [6.37, 0.22, 3.75], [3.82, 0.4, 6.34], [2.06, 1.61, 8.96], [2.67, 9.09, 9.17], [6.78, 6.15, 3.13], [1.19, 7.71, 3.52], [10.53, 3.5, 10.81], [4.4, 0.68, 0.78], [8.13, 3.14, 8.62], [5.1, 3.06, 3.63], [4.79, 6.46, 9.49], [6.63, 9.15, 10.53], [8.37, 7.81, 8.12], [4.02, 8.5, 1.78], [9.6, 0.2, 9.5]], "Zn": [[7.14, 8.32, 5.25], [3.59, 3.97, 6.82], [5.2, 1.8, 8.82], [2.11, 4.87, 4.41], [5.72, 3.71, 0.56], [2.31, 0.18, 3.5]]}}, "density": {"method": "The volume that VASP's r²SCAN+rVV10 gave after the learned potential's quench.", "known_error": "It was 4% from the measured density (root mean square) in 45 oxide glasses and dense films.", "g_per_cm3": 6.18}, "thermal_conductivity": {"method": "Calculated by the harmonic theory of Allen and Feldman, in r²SCAN+rVV10 without spin, by our plane-wave PAW DFT code. That relaxed the cell's atoms again at its volume, to 0.003 eV/Å, and found its force constants by perturbation theory, at 500 eV and Γ. They were interpolated to 4×4×4 wavevectors, with the long-ranged forces of the Born charges. A mode's diffusivity sums its couplings to the others by the heat flux, and we gave that sum's delta function a Gaussian's standard deviation of 1.1 meV, which is four spacings of the lower half of the modes. The modes have Bose–Einstein statistics, and the structure is frozen at every temperature. Anharmonicity, the long free paths of sound waves, any electrons' heat and a film's interfaces are left out.", "known_error": "It usually reads low, and it failed its check on films. For about 55 bulk oxide glasses at room temperature, it gave a median 0.8 of the measured value, and 0.65 to 1.1 for eight in ten. About a quarter of those were measured as diffusivities, which we multiplied by our own heat capacities. For 19 oxide and nitride films the median was 0.8 too, but that range was 0.5 to 1.6, and it predicted the changes between one laboratory's films no better than assuming none. In–Zn and In–Ga–Zn oxides read 0.45 to 0.75, and no oxide of Hf or Zr could be checked. Other temperatures are nearly unchecked, and the cold values can be much lower still, as Si₃N₄'s was at 100 K.", "at_300_k_w_per_m_k": 0.787, "along_x_y_and_z_at_300_k_w_per_m_k": [0.727, 0.866, 0.77], "by_temperature_w_per_m_k": {"100 K": 0.44, "150 K": 0.581, "200 K": 0.675, "250 K": 0.741, "300 K": 0.787, "400 K": 0.845, "500 K": 0.876, "600 K": 0.895}}, "dielectric_response": {"method": "Perturbation theory in r²SCAN+rVV10 by our DFT code, on a shifted 2×2×2 mesh, with the ions' part from the harmonic modes at Γ. One soft mode can dominate that part in a cell.", "known_error": "These weren't themselves checked against measurements. In 356 oxide cells both constants were a median 2% above those of a method in VASP, whose static constant erred by about 25% against measured oxides. That one was 1.6 to 1.8 times too high for five of nine films with much La or Zr, and only 0.4 to 0.6 of the four highest measured constants, those of Nb₂O₅, SrTa₂O₆, LaLuO₃ and a bismuth borate.", "electronic_dielectric_constant": 4.16, "static_dielectric_constant": 13.6, "mean_born_charges_e": {"Ge": 3.57, "In": 3.37, "O": -2.04, "Sn": 4.12, "Zn": 2.23}}, "run_times": ["r²SCAN+rVV10 relaxation, perturbation theory with a field and Allen–Feldman sums in our DFT code (102 atoms): 819 s on 16 vCPUs (AMD EPYC)."]}